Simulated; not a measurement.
{"formula": "C16H12N2S", "space_group": "P-1", "property": "electric field gradients and quadrupole couplings", "method": {"name": "r²SCAN+rVV10", "program": "dft", "known_error": "In our tests on 74 crystals, 83 quadrupole couplings of various elements lay typically 10% from the measured ones, and within 25% four times in five, though small ones can be far off."}, "notes": ["The gradients are for atoms at rest. Vzz is the tensor's principal value of largest size. A coupling is the size of eQVzz/h, for the isotope's tabulated quadrupole moment Q (Stone, IAEA, INDC(NDS)-0833, 2021). A site's number counts its element's sites in the structure's order.", "Our tests had no ²H, and no ¹⁴N in a molecule. Where water or a CH₃, NH₃ or NH₄ group turns, a measured coupling is an average, and can be far smaller.", "The remaining notes are on the crystal's structure and ground state.", "In a crystal of molecules, the gap in r²SCAN+rVV10 was typically 35 to 45% narrower than by G₀W₀ in our tests."], "caution": "Some of these results are doubtful; see the notes after them.", "structure": {"cell": {"a": 7.913, "b": 8.825, "c": 10.165, "alpha": 105.06, "beta": 104.01, "gamma": 105.12}, "sites": [["C", "2i", 0.0463, 0.2225, 0.0251], ["C", "2i", 0.0629, 0.351, 0.1449], ["C", "2i", 0.0755, 0.5785, 0.8565], ["C", "2i", 0.1084, 0.8333, 0.0981], ["C", "2i", 0.1971, 0.5798, 0.3778], ["C", "2i", 0.2237, 0.4258, 0.2848], ["C", "2i", 0.2314, 0.6339, 0.9789], ["C", "2i", 0.2262, 0.3019, 0.3675], ["C", "2i", 0.2457, 0.7614, 0.1], ["C", "2i", 0.2445, 0.0787, 0.6247], ["C", "2i", 0.2655, 0.0938, 0.768], ["C", "2i", 0.2619, 0.9416, 0.5322], ["C", "2i", 0.3081, 0.9721, 0.8194], ["C", "2i", 0.3021, 0.8178, 0.5834], ["C", "2i", 0.3295, 0.8359, 0.7286], ["C", "2i", 0.3972, 0.476, 0.2548], ["H", "2i", 0.0894, 0.2566, 0.3778], ["H", "2i", 0.1189, 0.9307, 0.1932], ["H", "2i", 0.1541, 0.1674, 0.0272], ["H", "2i", 0.2156, 0.1753, 0.5858], ["H", "2i", 0.2537, 0.2029, 0.8388], ["H", "2i", 0.2571, 0.1968, 0.3075], ["H", "2i", 0.247, 0.93, 0.4208], ["H", "2i", 0.3273, 0.983, 0.9314], ["H", "2i", 0.3387, 0.5787, 0.9802], ["H", "2i", 0.3323, 0.364, 0.4736], ["H", "2i", 0.3647, 0.7412, 0.7674], ["H", "2i", 0.3658, 0.8043, 0.1964], ["N", "2i", 0.3237, 0.6787, 0.4942], ["N", "2i", 0.47, 0.4894, 0.7756], ["S", "2i", 0.0289, 0.4169, 0.6942]], "relaxed_in": "r²SCAN+rVV10", "starting_structure": "a measured one from the Crystallography Open Database"}, "values": {"sites": {"C1": {"Vzz_1e21_V_per_m2": 2.66, "asymmetry": 0.19}, "C2": {"Vzz_1e21_V_per_m2": -1.73, "asymmetry": 0.91}, "C3": {"Vzz_1e21_V_per_m2": -2.66, "asymmetry": 0.03}, "C4": {"Vzz_1e21_V_per_m2": 2.68, "asymmetry": 0.14}, "C5": {"Vzz_1e21_V_per_m2": -2.42, "asymmetry": 0.52}, "C6": {"Vzz_1e21_V_per_m2": 1.56, "asymmetry": 0.49}, "C7": {"Vzz_1e21_V_per_m2": 2.61, "asymmetry": 0.31}, "C8": {"Vzz_1e21_V_per_m2": 2.01, "asymmetry": 0.26}, "C9": {"Vzz_1e21_V_per_m2": 3.08, "asymmetry": 0.06}, "C10": {"Vzz_1e21_V_per_m2": 3.17, "asymmetry": 0.07}, "C11": {"Vzz_1e21_V_per_m2": 2.73, "asymmetry": 0.11}, "C12": {"Vzz_1e21_V_per_m2": 2.38, "asymmetry": 0.28}, "C13": {"Vzz_1e21_V_per_m2": 3.02, "asymmetry": 0.14}, "C14": {"Vzz_1e21_V_per_m2": -2.77, "asymmetry": 0.6}, "C15": {"Vzz_1e21_V_per_m2": 2.59, "asymmetry": 0.2}, "C16": {"Vzz_1e21_V_per_m2": -3.63, "asymmetry": 0.04}, "H1": {"Vzz_1e21_V_per_m2": 2.74, "asymmetry": 0.05, "isotope": "2H", "quadrupole_coupling_size_MHz": 0.189, "highest_NQR_line_MHz": 0.144}, "H2": {"Vzz_1e21_V_per_m2": 2.93, "asymmetry": 0.06, "isotope": "2H", "quadrupole_coupling_size_MHz": 0.202, "highest_NQR_line_MHz": 0.155}, "H3": {"Vzz_1e21_V_per_m2": 2.87, "asymmetry": 0.07, "isotope": "2H", "quadrupole_coupling_size_MHz": 0.198, "highest_NQR_line_MHz": 0.152}, "H4": {"Vzz_1e21_V_per_m2": 2.92, "asymmetry": 0.06, "isotope": "2H", "quadrupole_coupling_size_MHz": 0.202, "highest_NQR_line_MHz": 0.154}, "H5": {"Vzz_1e21_V_per_m2": 2.9, "asymmetry": 0.07, "isotope": "2H", "quadrupole_coupling_size_MHz": 0.2, "highest_NQR_line_MHz": 0.154}, "H6": {"Vzz_1e21_V_per_m2": 2.82, "asymmetry": 0.05, "isotope": "2H", "quadrupole_coupling_size_MHz": 0.195, "highest_NQR_line_MHz": 0.149}, "H7": {"Vzz_1e21_V_per_m2": 2.92, "asymmetry": 0.07, "isotope": "2H", "quadrupole_coupling_size_MHz": 0.202, "highest_NQR_line_MHz": 0.155}, "H8": {"Vzz_1e21_V_per_m2": 2.85, "asymmetry": 0.06, "isotope": "2H", "quadrupole_coupling_size_MHz": 0.197, "highest_NQR_line_MHz": 0.151}, "H9": {"Vzz_1e21_V_per_m2": 2.85, "asymmetry": 0.06, "isotope": "2H", "quadrupole_coupling_size_MHz": 0.197, "highest_NQR_line_MHz": 0.151}, "H10": {"Vzz_1e21_V_per_m2": 2.77, "asymmetry": 0.06, "isotope": "2H", "quadrupole_coupling_size_MHz": 0.191, "highest_NQR_line_MHz": 0.146}, "H11": {"Vzz_1e21_V_per_m2": 2.85, "asymmetry": 0.06, "isotope": "2H", "quadrupole_coupling_size_MHz": 0.197, "highest_NQR_line_MHz": 0.151}, "H12": {"Vzz_1e21_V_per_m2": 2.84, "asymmetry": 0.06, "isotope": "2H", "quadrupole_coupling_size_MHz": 0.196, "highest_NQR_line_MHz": 0.15}, "N1": {"Vzz_1e21_V_per_m2": -7.37, "asymmetry": 0.1, "Vzz_axis": "at 59° to its shortest bond (to C)", "isotope": "14N", "quadrupole_coupling_size_MHz": 3.64, "highest_NQR_line_MHz": 2.83}, "N2": {"Vzz_1e21_V_per_m2": -8.05, "asymmetry": 0.08, "Vzz_axis": "towards a neighbouring C", "isotope": "14N", "quadrupole_coupling_size_MHz": 3.98, "highest_NQR_line_MHz": 3.06}, "S": {"Vzz_1e21_V_per_m2": -18.8, "asymmetry": 0.94, "isotope": "33S", "quadrupole_coupling_size_MHz": 31.6, "highest_NQR_line_MHz": 18.0}}}, "ground_state": {"method": "r²SCAN+rVV10", "program": "dft", "energy_above_hull_meV_per_atom": 233, "magnetic_order": "none"}, "notes_on_the_results": {"notes": ["By Löwdin's projections, N1's p orbital along the axis of Vzz holds 1.56 electrons, and the two across it 1.18 each on average; N2's p orbital along the axis of Vzz holds 1.49 electrons, and the two across it 1.11 each on average. These counts move charge from anions to cations, so they compare only between sites with like neighbours, and to about 0.03 electron. In our tests such counts followed large changes of a gradient, but not always those of about 10%.", "Where the asymmetry is near 1, Vzz's sign and axis say little.", "The remaining notes are on the crystal's structure and ground state.", "Its volume ends 8% smaller than in the measured structure from which it began. The calculation leaves out thermal and zero-point expansion."]}, "run_times": {"this_property": ["r²SCAN+rVV10 single point with electric field gradients (62 atoms, 80 k-points): 20 s on 16 vCPUs (AMD EPYC).", "r²SCAN+rVV10 single point (62 atoms, 80 k-points): 68 s on 16 vCPUs (Intel Xeon).", "Together these used 23 vCPU-minutes."]}}